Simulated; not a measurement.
{"formula": "Zr2CoGe", "space_group": "Pmn2_1", "property": "plasma frequency and Fermi velocity", "method": {"name": "r²SCAN", "program": "The DFT code and BoltzTraP2 26.3.1", "known_error": "In our tests on 28 metals, its plasma frequencies missed the measured ones by 13% in the median and were mostly too high, most of all in the magnets Fe and FeSn, at 1.7 and 2.6 times the measured."}, "notes": ["BoltzTraP2 interpolated the bands from 1552 irreducible k-points. The sums over the Fermi surface are at 300 K, without spin–orbit coupling. The plasma frequency is Drude's, unscreened. All electrons are taken to have one mean free path λ, which isn't calculated. Correlations that make electrons heavier are left out.", "These are the figures of the magnetic order that is given, and can change much with that order.", "The remaining notes are on the crystal's structure and ground state.", "r²SCAN puts the magnetic metals Cr, Fe and Co too low in energy beside many of their compounds, so one that has been made can seem unstable, most of all where that element is among its competing phases.", "r²SCAN can give a metal moments that are too large, or that the real one lacks, and can choose the wrong order."], "structure": {"cell": {"a": 3.796, "b": 6.99, "c": 5.39}, "sites": [["Zr", "2a", 0, 0.0588, 0], ["Zr", "2a", 0, 0.5922, 0.233], ["Co", "2a", 0, 0.2069, 0.5112], ["Ge", "2a", 0, 0.7014, 0.7311]], "relaxed_in": "r²SCAN", "starting_structure": "a calculated one from the Open Quantum Materials Database"}, "values": {"plasma_frequency_eV": 2.24, "rms_fermi_velocity_1e5_m_per_s": 1.97, "resistivity_times_mean_free_path_1e-16_ohm_m2": 21.2, "lowest_plasma_frequency_eV": 1.69, "highest_plasma_frequency_eV": 2.6, "resistivity_times_mean_free_path_along_best_axis_1e-16_ohm_m2": 15.2, "resistivity_times_mean_free_path_along_worst_axis_1e-16_ohm_m2": 40.1}, "ground_state": {"method": "r²SCAN", "program": "dft", "energy_above_hull_meV_per_atom": 76, "magnetic_order": "antiferromagnetic"}, "notes_on_the_results": {"notes": ["The plasma frequency is 2.60 eV along c, 2.35 along a and 1.69 along b, with a root mean square of 2.24. On their own k-mesh, these sums have 0.89 states per eV and atom at the Fermi level.", "The resistivity times λ is 15.2 × 10⁻¹⁶ Ω m² along c, 19.6 along a and 40.1 along b, with a harmonic mean of 21.2.", "The remaining notes are on the crystal's structure and ground state.", "Another structure of this formula, one from Alexandria in space group P2_1/m, lies 11 meV per atom below the crystal."]}, "run_times": {"this_property": ["r²SCAN single point with band energies, 11 runs (16 atoms, 336 k-points, spin-polarised): from 2.3 min (bands at 87 k-points) to 5.6 min (bands at 320 k-points) on 16 vCPUs, summing to 44 min.", "BoltzTraP2, band interpolation and Boltzmann transport, 4 runs (16 atoms, 20 bands): from 5 s (87 irreducible k-points) to 15 s (1,552 irreducible k-points) on 4 vCPUs (AMD EPYC), summing to 32 s.", "Together these used 12 vCPU-hours."]}}